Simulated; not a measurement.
{"formula": "MgNb2O6", "space_group": "Pbcn", "property": "point defect", "of": {"defect": "interstitial O"}, "method": {"name": "r²SCAN supercell at one k-point, searched from several starting structures in PBEsol, relaxed in VASP, given its energies by single points in our DFT code, corrected for its size, and set against HSE06's band edges, with VASP's changes of energy in a larger supercell of 288 atoms", "program": "VASP 6.6.1 for the supercells' structures, with our DFT code for their energies, our DFT code for the band edges and the permittivity, and pydefect 0.10.1 for the correction", "known_error": "This sort of defect wasn't checked systematically, but donors' levels deeper than 0.1 eV were 0.4 eV from measured ones on average, and anion vacancies' 0.6 eV; formation energies were 0.5 eV off for Schottky and Frenkel pairs, nearly all in halides, and a like calculation of neutral oxygen vacancies was 0.8 eV off; those tests had no larger supercell. All those tests but the oxygen vacancies' had VASP's energies for the supercells, and not our DFT code's. The cells weren't relaxed again in our DFT code, which would usually change the energies only slightly. A capture's relaxation and emission peak are more sensitive to that."}, "notes": ["Charges from +4 to −2 were calculated, in a supercell of 144 atoms whose images lie 11.4 Å apart. There, at one mean-value k-point, away from Γ, VASP relaxed 51 defect structures with PBEsol, and then, with r²SCAN, the best at each charge that the defect held. A relaxation stops, often at its first step in the second functional, once it is predicted to gain under 4 meV more in the first or 8 meV in the second, and that gain is counted. One that runs out of steps may have up to 50 meV left. The size correction (after Kumagai and Oba) uses a static permittivity of 14 to 32 by axis.", "The remaining notes are on the crystal's structure and ground state.", "In a wide-gap oxide of Ti, V, Nb, Ta, Mo or W, the gap in r²SCAN is typically 0 to 15% below the measured edge of absorption, by our tests."], "caution": "Some of these results are doubtful; see the notes after them.", "values": {"host_band_gap_eV": 5.2, "stable_charges": null, "transition_levels": [{"charges": "+3/+2", "above_valence_band_eV": null, "below_conduction_band_eV": null}, {"charges": "+2/+1", "above_valence_band_eV": null, "below_conduction_band_eV": null}, {"charges": "+1/0", "above_valence_band_eV": 1.59, "below_conduction_band_eV": 3.61}, {"charges": "0/-2", "above_valence_band_eV": 3.12, "below_conduction_band_eV": 2.08}], "formation_energy_with_fermi_level_at_valence_band_top_eV": {"+3": -0.38, "+2": null, "+1": 1.19, "0": 2.77, "-1": 6.67, "-2": 9.02}, "formation_energy_with_fermi_level_in_mid_gap_eV": 2.77, "growth_for_these_energies": {"favours_the_defect": "most", "chemical_potentials_from_elements_at_0_K_eV": {"O": -1.1}, "in_equilibrium_with": ["O₂ gas at 1000 K and 1 bar"]}, "opposite_growth": {"chemical_potentials_from_elements_at_0_K_eV": {"O": -3.84}, "in_equilibrium_with": ["solid MgNb₂O₄ from our own calculations"], "adds_to_formation_energy_eV": 2.74}, "unpaired_electrons": {"+3": 1, "+2": 0, "+1": 1, "0": 0, "-2": 0}, "capture_of_a_carrier": {"charge_before": 1, "captures": "electron", "zero_phonon_line_eV": 3.61, "relaxation_energy_eV": 1.23, "mean_phonon_energy_meV": 72, "huang_rhys_factor": 17.1, "classical_barrier_to_nonradiative_capture_eV": 1.16, "emission_peak_if_radiative_eV": 2.38, "emission_width_at_300_K_eV": 0.74}}, "structure": {"cell": {"a": 14.218, "b": 5.716, "c": 5.028}, "sites": [["Mg", "4c", 0, 0.1655, 0.25], ["Nb", "8d", 0.1597, 0.3161, 0.748], ["O", "8d", 0.0793, 0.1154, 0.5904], ["O", "8d", 0.0958, 0.3948, 0.0714], ["O", "8d", 0.2444, 0.375, 0.4202]], "relaxed_in": "r²SCAN", "starting_structure": "a measured one from the Crystallography Open Database"}, "ground_state": {"method": "r²SCAN", "program": "our DFT code", "energy_above_hull_meV_per_atom": 0, "magnetic_order": "none"}, "notes_on_the_results": {"notes": ["Aligned by the mean electrostatic potential, HSE06's valence-band top lies 0.74 eV below r²SCAN's, and its conduction-band bottom 0.42 eV above r²SCAN's, whose gap is 4.05 eV with the supercell's settings. Unless it is said below, a deep level stays put while those edges move, so its depth changes by that edge's shift.", "The formation energies and levels are from single points in our DFT code with r²SCAN, at the same k-point, on the structures that VASP relaxed: the perfect cell's and the defect's at charges of +4, +3, +2, +1, 0, −1 and −2, and also as the trapped hole distorts it. The elements' energies are our DFT code's too, as the chemical potentials are. The structures, the spins, the orbitals that decide which states count, the changes in the larger supercell and the relaxation that follows a capture are VASP's. So are r²SCAN's own gap and band edges above, and the energy by which the perfect crystal traps a carrier, which therefore compares only roughly with the energies here.", "With r²SCAN, VASP also relaxed the states that are stable or nearly so in a larger supercell, of 288 atoms whose images lie 15.2 Å apart, and corrected them likewise. That changed their energies by +0.46 eV at +4, +0.25 eV at +3, +0.11 eV at +2, −0.01 eV at +1, −0.02 eV at 0, +0.04 eV at −1 and +0.14 eV at −2. The results include those changes, while the structures, the relaxation that follows a capture and any other state's energy are the first cell's. Counting from the valence-band top, the first cell alone gave (+4/+3) at 0.41 eV; (+3/+1) at 0.91 eV; (+1/0) at 1.60 eV; (0/−2) at 3.04 eV. Not all of that is settled. A still larger cell might move (+4/+3) and (+3/+1) by up to as much again, either way.", "The level (0/−2) takes more than one electron at once (negative U), and there the charge −1 lies 0.77 eV higher.", "At a charge of −2, it has 2 Nb at 2.05 Å, 2 Mg at 2.21 to 2.45 Å and 4 O at 2.29 to 2.48 Å, and 2 O atoms have moved 0.7 to 0.8 Å away from it. At a charge of 0, it has 1 O at 1.48 Å, and one O atom has moved 0.7 Å away from it. At a charge of +1, with one unpaired electron and 75% of the atoms' spin on two O, it has 1 O at 1.35 Å, and one O atom has moved 0.7 Å away from it. At a charge of +3, with one unpaired electron and 39% of the atoms' spin on one O, it has 2 O at 1.40 Å. At a charge of +4, it has 2 O at 1.41 Å.", "From its element at 0 K, whatever else that would form, it costs 1.10 eV less.", "At a charge of +1 the defect can capture an electron from the conduction-band bottom, which frees 3.61 eV. The atoms then move, by 2.8 amu^½ Å in mass-weighted distance, and give 1.23 eV to phonons, so the emission peaks at 2.38 eV. Of that relaxation, 0.26 eV is the correction for the cell's size, mostly for the ions' polarisation beyond it. The motion and its forces are only those within the cell. By the forces that set off that motion, the phonons' mean energy is 72 meV, and so the Huang–Rhys factor is 17. That makes the band 0.70 eV wide at half its height in the cold, and 0.74 eV at 300 K. The two states' parabolas cross 1.2 eV up, which is the classical barrier to capture without light. Any error in HSE06's gap passes into these energies. Stiff modes rule the phonons' mean energy, so the Huang–Rhys factor is a lower bound. The electron is taken from its band's edge, though by this method it first traps itself in this crystal, by 0.65 eV, which would lower the zero-phonon line by as much. In our tests in GaN, this method's emission peaks were 0.15 to 0.9 eV too low.", "At a charge of −2 at least one starting structure didn't settle, or rearranged the whole cell, and is left out.", "At a charge of +4, but for the move of the valence-band top to HSE06's, holes are bound hardly more deeply than in the perfect crystal, if at all, and may lie on the host. So that charge isn't counted. The closed shell at a charge of +2 came out unstable beside a stable open one, from whose structure it wasn't started. So a lower form or spin of it may have been missed, and its energy and levels aren't settled. Whether a charge more positive than +3 is stable isn't known, since that turns on an energy that this method can't give.", "These numbers aren't settled, and are only for information. The charges that came out stable are +4, +3, +1, 0 and −2. With the Fermi level at the valence-band top, the formation energy came out at −0.58 eV at a charge of +4 and 0.59 eV at +2. Counted from the valence-band top, the runs put the level (+4/+3) at 0.21 eV and the level (+3/+1) at 0.78 eV.", "O₂ is taken as no richer than at 1000 K and 1 bar, and all else is at 0 K. With the Fermi level less than 0.12 eV above the valence-band top, or less than 0.69 eV below the conduction-band bottom, its energy is below zero, so it would form until it had pushed the Fermi level back.", "Its structure at a charge of +2 isn't described here, and may differ by bonds that are broken or made. Each charge's spin was chosen at a k-point that splits degenerate levels, and in PBEsol unless another came close there, so a higher one may be the true one. Only its likeliest places were calculated, so a lower one may have been missed. Only the nearest neighbours are listed, so longer bonds may be left out. In such a compound of Nb, HSE06's gap may be too wide as well as too narrow, and the levels' depths err with it. The edges' error also passes into the formation energies of charged states, and of those with a shallow or localised carrier."]}, "run_times": {"this_property": ["Our DFT code, r²SCAN single point (36 atoms, 24 k-points): 10 s on 4 vCPUs (AMD EPYC 9R45).", "Our DFT code, HSE06 single point with band energies (36 atoms, 18 k-points, bands at 6 k-points): 3.7 min on 16 vCPUs (AMD EPYC).", "Our DFT code, r²SCAN single point with band energies (36 atoms, 50 k-points, bands at 4 k-points): 7 s on 16 vCPUs (AMD EPYC).", "Our DFT code, r²SCAN DFPT Γ-point phonons, permittivity and Born charges with their ground state (36 atoms, 24 k-points, further k-points of its own for the field's response): 1.8 min on 16 vCPUs (Intel Xeon).", "pydefect, finite-size charge corrections, 59 runs: 2 to 8 s each on 4 vCPUs, summing to 3.1 min.", "Our DFT code, r²SCAN single point, 9 runs (1 k-point): from 75 s (145 atoms) to 3.8 min (145 atoms, spin-polarised, charged cell) on 4 vCPUs (Intel Xeon), summing to 21 min.", "Our DFT code, r²SCAN single point with band energies (36 atoms, 50 k-points, bands at 14 k-points): 59 s on 4 vCPUs (Intel Xeon).", "Its runs, timed or not, include those on the perfect crystal, and any on an element, but not those behind its hull of competing phases."]}}